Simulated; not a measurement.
{"formula": "Cs2NiSF6", "space_group": "I4/mmm", "property": "band gap", "method": {"name": "HSE06, without phonons or spin–orbit coupling", "program": "dft", "known_error": "In our tests on 44 magnetic insulators of 3d metals, HSE06 missed the measured gap, mostly an edge of absorption, by 0.7 eV on average, and was usually too wide."}, "notes": ["Whether the gap is direct is judged in the zone of the magnetic cell, which is twice as large as the crystal's primitive cell and folds its bands.", "Excitations within a partly filled d shell can absorb light far below this gap.", "The remaining notes are on the crystal's structure and ground state.", "r²SCAN+U can choose the wrong magnetic order, or give one to a crystal that really has none."], "values": {"band_gap_eV": 4.07, "gap_type": "indirect", "least_direct_gap_eV": 4.12, "sizes_of_the_largest_moments_within_atomic_spheres_μB": {"Ni": 1.71}}, "structure": {"cell": {"a": 5.684, "c": 10.892}, "sites": [["Cs", "4d", 0, 0.5, 0.25], ["Ni", "2a", 0, 0, 0], ["S", "2b", 0, 0, 0.5], ["F", "4e", 0, 0, 0.1745], ["F", "8h", 0.2612, 0.2612, 0]], "relaxed_in": "r²SCAN+U (U = 2.4 eV on Ni)", "starting_structure": "a calculated one from the Alexandria database"}, "ground_state": {"method": "r²SCAN+U", "program": "dft", "energy_above_hull_meV_per_atom": 178, "band_gap_eV": 2.79, "magnetic_order": "antiferromagnetic"}, "run_times": {"this_property": ["HSE06 single point with band energies (20 atoms, 25 k-points, bands at 9 k-points, spin-polarised): 56 s on 16 vCPUs (Intel Xeon)."]}}